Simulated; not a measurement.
{"formula": "Y2Co7", "space_group": "R-3m", "property": "relaxed structure and formation energy", "method": {"name": "r²SCAN", "program": "dft", "known_error": "On magnetic metals in our tests, it missed measured formation enthalpies by 0.08 eV per atom and volumes by 2% on average. Its competing phases and elements may have used any of our builds. Put on one zero, their energies agreed within 0.13 meV per atom in nine of ten, but about one magnetic run in fifty ended in another state."}, "notes": ["A learned potential took the relaxation's first steps, and DFT finished it. No distortion of lower symmetry was looked for, except any that an order of spins or orbitals brings, so the crystal may be unstable against one.", "The hull is built from a list of measured and predicted phases of these elements, in the same method. Most of those were relaxed by a learned potential and then loosely by DFT, which in a few left the potential's cell as it was.", "In our tests the cohesive energies of 22 transition metals missed by 0.4 eV per atom on average, and a compound carries its elements' errors in proportion.", "The states at the Fermi level are averaged over about 0.1 eV.", "A label such as Y1 counts that element's sites, in the structure's order.", "The formation energy is relative to hcp Y (ferromagnetic in r²SCAN, unlike the real metal; the moments lower that metal by about 40 meV per Y atom) and ferromagnetic fcc Co (lower in r²SCAN than its usual form).", "r²SCAN puts the magnetic metals Cr, Fe and Co too low in energy beside many of their compounds, so one that has been made can seem unstable, most of all where that element is among its competing phases. In our tests, the formation energies of CoSb, Co₂P, Zr₂Co, HfCo₂, FeGe, FeSi and Cr₃Si lay about 0.1 to 0.2 eV per atom above measured ones, but those of Pt's alloys with Cr or Fe (CrPt₃, FePt, FePt₃ and Fe₃Pt) lay about as far below.", "r²SCAN can give a metal moments that are too large, or that the real one lacks, and can choose the wrong order."], "caution": "Some of these results are doubtful; see the notes after them.", "structure": {"cell": {"a": 5.042, "c": 35.413}, "sites": [["Y", "6c", 0, 0, 0.351], ["Y", "6c", 0, 0, 0.4483], ["Co", "3a", 0, 0, 0], ["Co", "6c", 0, 0, 0.1126], ["Co", "6c", 0, 0, 0.2222], ["Co", "9d", 0.5, 0, 0.5], ["Co", "18h", 0.165, 0.835, 0.9423]], "relaxed_in": "r²SCAN", "before_relaxation": {"source": "a calculated one from the Materials Project", "space_group": "R-3m", "cell": {"a": 4.964, "c": 36.116}, "sites": [["Y", "6c", 0, 0, 0.3521], ["Y", "6c", 0, 0, 0.4487], ["Co", "3a", 0, 0, 0], ["Co", "6c", 0, 0, 0.1117], ["Co", "6c", 0, 0, 0.221], ["Co", "9d", 0.5, 0, 0.5], ["Co", "18h", 0.1662, 0.8338, 0.9425]]}}, "values": {"formation_energy_eV_per_atom": -0.091, "energy_above_hull_meV_per_atom": 28, "cohesive_energy_eV_per_atom": 4.68, "band_gap_eV": 0.0, "states_at_fermi_level_per_eV_per_atom": 0.73, "unenhanced_sommerfeld_coefficient_mJ_per_K2_per_mol_of_atoms": 1.72, "density_g_per_cm3": 7.54, "volume_Å3_per_atom": 14.44, "magnetic_order": "ferromagnetic", "kind_of_order_is_decided_in_this_method": true, "net_moment_μB_per_formula_unit": 10.37, "dimensions_of_bonding": 3, "is_polar": false, "nearest_neighbours_Å": {"Co–Co": 2.4, "Y–Co": 2.89}, "neighbours": {"Y1": "12 Co (6 at 2.89, 3 at 2.98 and 3 at 3.05 Å) and 4 Y (3 at 3.17 and 1 at 3.45 Å)", "Y2": "18 Co (6 at 2.91, 6 at 3.12 and 6 at 3.24 Å) and 2 Y at 3.45 and 3.66 Å", "Co1": "6 Co at 2.50 Å and 6 Y at 2.98 Å [icosahedron]", "Co2 and Co3": "9 Co (6 at 2.40 to 2.45 and 3 at 2.91 Å) and 3 Y at 2.91 Å", "Co4": "8 Co (2 at 2.40, 2 at 2.45 and 4 at 2.52 Å) and 4 Y at 3.12 Å [icosahedron]", "Co5": "7 Co at 2.40 to 2.55 Å and 5 Y (2 at 2.89, 1 at 3.05 and 2 at 3.24 Å) [icosahedron]"}, "lowest_mixture_of_other_formulas": [{"formula": "Y3Co8", "space_group": "Im-3m", "share_of_atoms": 0.733, "formation_energy_eV_per_atom": -0.14, "structure_is_by_analogy": true}, {"formula": "YCo11", "space_group": "I4_1/amd", "share_of_atoms": 0.267, "formation_energy_eV_per_atom": -0.06, "structure_is_from": "our own calculations"}], "energy_above_that_mixture_meV_per_atom": 28}, "measured": ["Measured on Y2Co7 (phase not stated): saturation moment per atom 0.822 μB."], "notes_on_the_results": {"notes": ["Another structure of this formula, one built by analogy with a form of Y₂Ni₇, in space group P6_3/mmc, lies 8 meV per atom above the crystal.", "The relaxed crystal is itself among the listed phases, one from the Materials Project, and the Materials Project or the COD lists a sample in its space group.", "In its magnetic order, a distortion strains the crystal by up to 2.7% and shifts atoms by up to 0.06 Å, which is averaged out in the structure that is given.", "The search for the ground state has two passes, and its times and messages cover both. That descent is used where it ends clearly lower. The competing phases had no such descent, so a magnetic one may have a lower state too, which would raise the crystal against it.", "The filling of the orbitals can lower the symmetry, and so split sites and k-points that would be equivalent. The space group, polarity and names of k-points here are those of the structure with any slight distortion averaged out. To within 0.01 Å, the relaxed atoms themselves have the space group C2/m."]}, "run_times": {"relaxation_and_ground_state": ["r²SCAN single point, 9 runs (18 atoms, spin-polarised): from 56 s (49 k-points) to 3.5 min (242 k-points, light settings) on 4 vCPUs, summing to 20 min.", "r²SCAN single point, 8 runs (spin-polarised): from 40 s to 4.5 min (both of those: 18 atoms, 242 k-points, light settings) on 16 vCPUs, summing to 25 min.", "r²SCAN single point, 4 runs (spin-polarised, light settings): from 14 s (36 atoms, 121 k-points) to 2.1 min (18 atoms, 242 k-points) on one H100 GPU, summing to 4.0 min.", "r²SCAN single point, 3 runs (18 atoms, spin-polarised, light settings): from 2.3 min to 8.1 min (both of those: 192 k-points) on 32 vCPUs (Intel Xeon), summing to 16 min.", "r²SCAN relaxation (18 atoms, 200 k-points, spin-polarised, 9 steps): 33 s on one H100 GPU.", "r²SCAN relaxation, 3 runs (spin-polarised): from 54 s (18 atoms, 200 k-points, 2 steps) to 8.2 min (36 atoms, 100 k-points, 7 steps) on 16 vCPUs (AMD EPYC), summing to 12 min.", "r²SCAN relaxation (18 atoms, 200 k-points, spin-polarised, 9 steps): 22 min on 4 vCPUs (Intel Xeon).", "r²SCAN single point, 41 runs: from 31 s (18 atoms, 242 k-points, light settings) to 8.9 min (18 atoms, 192 k-points, spin-polarised, light settings) on 4 vCPUs (Intel Xeon), summing to 2.5 h.", "r²SCAN single point (36 atoms, 128 k-points, spin-polarised, light settings): 75 s on 16 vCPUs (AMD EPYC).", "r²SCAN single point, with its SCF unconverged, 9 runs (18 atoms, spin-polarised, light settings): from 7.2 min to 22 min (both of those: 242 k-points) on 4 vCPUs, summing to 1.9 h.", "r²SCAN single point, with its SCF unconverged (18 atoms, 242 k-points, spin-polarised, light settings): 2.6 min on 16 vCPUs (AMD EPYC).", "r²SCAN relaxation (18 atoms, 200 k-points, spin-polarised, 8 steps): 28 s on 16 vCPUs (AMD EPYC).", "r²SCAN relaxation, 5 runs (18 atoms, spin-polarised): from 82 s (169 k-points, 6 steps) to 12 min (200 k-points, 11 steps) on 4 vCPUs (Intel Xeon), summing to 24 min.", "r²SCAN search for the lowest filling of the orbitals, 3 runs (18 atoms, spin-polarised): from 95 s to 2.1 min (both of those: 192 k-points, light settings) on 4 vCPUs (Intel Xeon), summing to 5.6 min.", "r²SCAN single point with band energies (18 atoms, 351 k-points, bands at 233 k-points, spin-polarised): 2.4 min on 16 vCPUs (Intel Xeon).", "Together these used 43 vCPU-hours and 4.6 min of an H100."]}}